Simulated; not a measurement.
{"formula": "LiPbMoF6", "space_group": "P-31c", "property": "band gap", "method": {"name": "HSE06, without phonons or spin–orbit coupling", "program": "dft", "known_error": "In our one test on a magnet of a 4d or 5d metal HSE06's gap was about 2 eV wider than the measured one, and in 44 magnetic insulators of 3d metals it missed by 0.7 eV on average."}, "notes": ["The least direct gap is taken within one spin.", "Spin–orbit coupling, which is left out, may narrow this gap.", "In our tests on 186 insulators with lead, it took 0.3 eV off the gap in the median, and up to 1.4.", "HSE06's band edges were sought on its k-mesh, at points where the ground state's bands lie at or near their edges, and where its own levels pointed to a narrower gap. So a place that symmetry doesn't fix is usually taken from those bands, and is only rough.", "Excitations within a partly filled d shell can absorb light far below this gap.", "An atomic sphere holds only a third to three quarters of a 4d or 5d ion's spin.", "Coordinates of k are in the reciprocal axes of the conventional cell.", "The remaining notes are on the crystal's structure and ground state.", "The gap in r²SCAN+U may be too narrow, but a U on Mo or W can also open a gap in a crystal that is really a metal.", "r²SCAN+U can choose the wrong magnetic order, or give one to a crystal that really has none."], "caution": "The crystal's structure or ground state is in some doubt; see the notes after the results.", "structure": {"cell": {"a": 5.371, "c": 10.602}, "sites": [["Li", "2c", "1/3", "2/3", 0.25], ["Pb", "2b", 0, 0, 0], ["Mo", "2d", "2/3", "1/3", 0.25], ["F", "12i", 0.0034, 0.3615, 0.1446]], "relaxed_in": "r²SCAN+U (U = 2.7 eV on Mo)", "starting_structure": "a calculated one from the Alexandria database"}, "values": {"band_gap_eV": 3.81, "gap_type": "indirect", "valence_top_at": "near k = (0.67, −0.33, 0.33)", "conduction_bottom_at": "M", "least_direct_gap_eV": 3.91, "least_direct_gap_at": "M", "band_gap_with_spin_orbit_eV": null, "sizes_of_the_largest_moments_within_atomic_spheres_μB": {"Mo": 1.75}}, "ground_state": {"method": "r²SCAN+U", "program": "dft", "energy_above_hull_meV_per_atom": 1, "band_gap_eV": 3.78, "band_gap_with_spin_orbit_eV": 3.3, "magnetic_order": "ferromagnetic", "kind_of_order_is_decided_in_this_method": false}, "notes_on_the_results": {"notes": ["Both edges belong to the majority spin.", "HSE06 with spin–orbit coupling isn't set up here for magnets. The change that the coupling makes in r²SCAN+U would leave a gap of 3.34 eV, but what it does to this partly filled shell there needn't hold in HSE06.", "The remaining notes are on the crystal's structure and ground state.", "The magnetic order is undecided, since the lowest states are too close to rank with confidence.", "The gap depends on the order: in r²SCAN+U and on the same k-points, another state, with opposed spins and no net moment, has a gap that is 0.27 eV wider."]}, "run_times": {"this_property": ["HSE06 single point with band energies (18 atoms, 32 k-points, bands at 1 k-point, spin-polarised): 34 s on 16 vCPUs (Intel Xeon).", "PBEsol+U single point (18 atoms, 12 k-points, spin-polarised): 6 s on 4 vCPUs (Intel Xeon).", "HSE06 single point (18 atoms, 32 k-points, spin-polarised): 32 s on 16 vCPUs (Intel Xeon).", "Together these used 18 vCPU-minutes."]}}